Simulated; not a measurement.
{"formula": "Mn2Ni9Ir", "space_group": "P4/mmm", "property": "orbital make-up of the electronic states", "method": {"name": "r²SCAN, with Löwdin's projections of the states", "program": "our DFT code", "known_error": "In our tests on 61 crystals, our DFT code and VASP agreed within 0.05 eV on a centre and 1 point on a share nine times in ten, but another choice of orbitals often changes a share by 10 to 60% of itself, and typically moves a centre by 0.1 eV, or by 0.3 for an early metal's d and 0.7 for a metal's p."}, "notes": ["Our DFT code projects the states on free atoms' orbitals, made orthogonal by Löwdin's method, and our own script averages over energy, so counts and shares are approximate.", "A shell's centre is the mean energy of the middle 80% of its filled states, over all its element's atoms, and its marks are the means around their 10% and 90% points. Its count includes its share of the bonds, so a formally empty shell has one too.", "Energies are from the Fermi level, and states are counted down to −12 eV. A shell may have gaps between its marks, so its centre is a mean and needn't be a level. Weight in a distant band can pull a mark far out, and the centre too.", "Densities of states are of both spins, and are converged to about 5%, except beside narrow peaks and in dips. Those at the Fermi level are averaged over about 0.1 eV, so beside a steep edge they take in its tail.", "The rest of the states lies in shells that aren't named, such as most elements' outer s, or in no orbital, as between the atoms. Most metals' empty p shells aren't projected on, so their neighbours' counts and shares take in part of that weight.", "These states are calculated without spin–orbit coupling, which would split Ir 5d.", "The remaining notes are on the crystal's structure and ground state.", "The magnetic orders were compared without spin–orbit coupling, which is strong on Ir, and can change which is lowest.", "r²SCAN can give a metal moments that are too large, or that the real one lacks, and can choose the wrong order."], "structure": {"cell": {"a": 3.57, "c": 10.723}, "sites": [["Mn", "2g", 0, 0, 0.3373], ["Ni", "1c", 0.5, 0.5, 0], ["Ni", "2e", 0, 0.5, 0.5], ["Ni", "2h", 0.5, 0.5, 0.3334], ["Ni", "4i", 0, 0.5, 0.1675], ["Ir", "1a", 0, 0, 0]], "relaxed_in": "r²SCAN", "starting_structure": "a calculated one from the Alexandria database"}, "values": {"filled_shells": {"Mn 3d": {"electrons_per_atom": 5.7, "centre_eV": -2.66, "lower_mark_eV": -4.7, "upper_mark_eV": -0.9}, "Ni 3d": {"electrons_per_atom": 8.8, "centre_eV": -2.32, "lower_mark_eV": -4.3, "upper_mark_eV": -0.9}, "Ir 5d": {"electrons_per_atom": 8.1, "centre_eV": -3.71, "lower_mark_eV": -5.9, "upper_mark_eV": -0.8}}, "states_at_the_fermi_level_per_eV_per_atom": 0.64, "mean_states_per_eV_per_atom_in_ranges_from_the_fermi_level": {"−1.5 to 0 eV": 1.62, "−0.3 to 0 eV": 0.56, "0 to 0.3 eV": 0.81, "0 to 1.5 eV": 0.57}, "shares_at_the_fermi_level_percent": {"Ni 3d": 72, "Ir 5d": 11, "Mn 3d": 3, "the rest": 13}, "states_at_the_fermi_level_per_eV_per_atom_of_its_element": {"Mn 3d": 0.13, "Ni 3d": 0.62, "Ir 5d": 0.88}}, "ground_state": {"method": "r²SCAN", "program": "our DFT code", "energy_above_hull_meV_per_atom": 17, "magnetic_order": "ferromagnetic"}, "notes_on_the_results": {"notes": ["Within 1.5 eV of the Fermi level the density of states, per eV and atom and averaged over about 0.1 eV, is highest (2.73) at −1.35 eV. Within 1.5 eV of the Fermi level it is lowest (0.28) at +1.15 eV."]}, "run_times": {"this_property": ["Our DFT code, r²SCAN single point with density of states (12 atoms, 400 k-points, 1,944-point k-mesh for the density of states, spin-polarised): 1.8 min on 16 vCPUs (Intel Xeon)."]}}